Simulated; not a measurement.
{"formula": "Ag2Au3Al", "space_group": "Cmmm", "property": "Bader charges", "method": {"name": "r²SCAN, with Bader's analysis of the density", "program": "our DFT code", "known_error": "In our tests on over 100 crystals, our DFT code's and VASP's mean charges of an element differed by 0.01 e in the median, and by about 0.3 e at most, in perchlorates, where our DFT code's match a calculation with all the electrons."}, "notes": ["Sites are numbered by element in the order of the structure's list, and are given only where an element's atoms differ by 0.05 e or more.", "A Bader charge is not an oxidation state: in a salt it's usually smaller, and in an alloy it also counts how the atoms share the space.", "Our own script averages the atoms' charges, and gives any maximum of the density on a bond between two like atoms of a non-metal or metalloid to those atoms.", "Electrons between the atoms, as in an electride, count as an atom's unless the density has a maximum there.", "The values leave out spin–orbit coupling."], "values": {"mean_charges_e": {"Ag": 0.18, "Au": -0.76, "Al": 1.92}, "charges_of_unlike_sites_e": {"Ag1": 0.19, "Ag2": 0.13, "Ag3": 0.19, "Au1": -0.67, "Au2": -0.8}, "mean_basin_volumes_Å3": {"Ag": 16.1, "Au": 21.1, "Al": 6.6}}, "structure": {"cell": {"a": 4.337, "b": 13.103, "c": 7.171}, "sites": [["Ag", "2a", 0, 0, 0], ["Ag", "2d", 0, 0, 0.5], ["Ag", "4i", 0, 0.333, 0], ["Au", "4l", 0, 0.5, 0.2553], ["Au", "8n", 0, 0.1753, 0.2779], ["Al", "4j", 0, 0.3439, 0.5]], "relaxed_in": "r²SCAN", "starting_structure": "a calculated one from the Alexandria database"}, "ground_state": {"method": "r²SCAN", "program": "our DFT code", "energy_above_hull_meV_per_atom": 19, "magnetic_order": "none"}, "notes_on_the_results": {"notes": ["The remaining notes are on the crystal's structure and ground state.", "The crystal's relaxation began in space group C2/m with 12 atoms in the primitive cell, and ended within 0.03 Å of the higher symmetry of space group Cmmm."]}, "run_times": {"this_property": ["Our DFT code, r²SCAN single point with Bader charges (12 atoms, 432 k-points): 31 s on 16 vCPUs (Intel Xeon)."]}}